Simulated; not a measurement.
{"step": "BN(C(CH3)(NCH3))(CH3)* → Me-amd* + B*", "abbreviations": {"Me-amd": "N,N'-dimethylacetamidinate, C4H9N2"}, "face": "Ir(111)", "about": "Part of a network of reactions for the thermal atomic layer deposition of Ir on itself. The slab was cut from the crystal at rev-vdW-DF2's lattice (a = 3.859 Å), and is 11.1 Å thick, with its lowest 67% of atoms held. In rev-vdW-DF2's tests of this slab with Cl, CO and an adatom, a finer k-mesh than the energies' moved an energy of adsorption by up to 0.02 eV (1.0%), a wider cell (where the site was the same) by 0.05 eV (2.3%), and more held layers by 0.06 eV (2.9%), where the percentages are of those energies' mean size.", "method": "Plane-wave PAW DFT in our DFT code. rev-vdW-DF2 made the structures and vibrations, from starts that learned potentials proposed, and r²SCAN+rVV10, optB88-vdW and RPBE are single points on those structures. optB88-vdW is close kin to rev-vdW-DF2, so their agreement shows little, and RPBE has no dispersion, so it binds large fragments too weakly. A star marks what is adsorbed. Each fragment is alone in its cell on a clean face, where a film that grows is crowded and rough. Energies are electronic, with no zero-point energy unless they say so. The slab is Ir96, with its lowest 64 atoms held, in a cell of 1.03 nm² by 30 Å, with a dipole correction. Its k-mesh is 2×2 shifted for structures and 3×3 shifted for energies, which are extrapolated from a Gaussian smearing of 0.2 eV. Each energy had a search for lower electronic states. rev-vdW-DF2's also tested for a magnet, and the other methods have spin only where it found one. Wavenumbers are with the slab held still, so by the reduced mass the stretch of a bond to one of its atoms is too low, by up to about half where that atom is much the lighter. Reactants and products are each at their lowest found, and apart, from runs that aren't among those timed here. Atoms count as bonded within 1.22 times the sum of their covalent radii plus 0.1 Å, and hollows of different stacking aren't told apart.", "search": "The learned potential PET-MAD began 18 scans and 40 guesses with the bonds half made, and refined the lowest, which it also tried at 24 other places. Another learned potential climbed from 32 copies of the lowest tops. DFT tried 3 of the lowest paths, and a lower one may exist. Moves between sites and conformers are taken to be faster than the step. One calculator jumped between all these structures, which is the likely cause of any warning on its trajectory's energy.", "known_errors": ["Against 15 barriers of small molecules on Ru, Rh, Ir and NiAl, derived from measurements (three are those of functionals that match molecular beams, one of them RPBE), the mean absolute error was 0.41 eV (46% of the mean size) in rev-vdW-DF2, 0.50 (55%) in r²SCAN+rVV10, 0.35 (39%) in optB88-vdW and 0.16 (18%) in RPBE. On average rev-vdW-DF2 put the 7 from the gas 0.56 eV (77%) too low, the 5 splittings on the surface 0.29 eV (31%) too low and the 3 recombinations 0.28 eV (22%) too high. In rev-vdW-DF2, 29 differences between them of over 0.2 eV (0.87 on average) were 58% off, and 86% had the right sign. So rev-vdW-DF2 missed our pass mark (0.2 eV and 25%, with differences under 50% off and 85% right in sign). RPBE met it. Trends between faces are barely tested. No measured case had a halogen, a precursor or a large ligand, or was on Mo or a silicide.", "A random 162 steps were searched again on PET-MAD alone, about three times as hard and from another seed. In rev-vdW-DF2 its top was over 0.1 eV lower (about 14% of a typical barrier) in 24, and that much higher in 11. Only 10 of the lower ones were converged saddles that lead to the products, and those were at most 0.5 eV lower.", "As a test of the program alone, VASP made r²SCAN+rVV10 single points on the same structures for 1099 steps of smaller fragments without spin. Its barriers differed from our DFT code's by a mean 0.004 eV (0.6% of their mean size), and by at most 0.03."], "outcome": "The top is a saddle that was converged on DFT's forces, with a negative curvature along its mode. DFT relaxations from its two sides gave the structures before and after it. Those could stop at 0.05 eV/Å, so either may be a shelf and no true minimum.", "top_above_the_reactants_eV": {"rev-vdW-DF2": 1.44, "r²SCAN+rVV10": 1.37, "optB88-vdW": 1.49, "RPBE": 1.78, "range": "0.41 eV, 27% of their mean size (0.12 eV without RPBE)"}, "reaction_energy_eV": {"rev-vdW-DF2": 0.85, "r²SCAN+rVV10": 0.73, "optB88-vdW": 0.88, "RPBE": 1.11, "range": "0.38 eV, 43% of their mean size (0.15 eV without RPBE)", "signs": "agree"}, "rates": {"about": "By transition-state theory, at kT/h over the highest in free energy of the top and the two sides, with no tunnelling, diffusion or count of equivalent paths. Where two fragments meet, a constant is per site, and is to be multiplied by both coverages. The adsorbate's atoms vibrate harmonically on a rigid slab, with imaginary modes and those under 50 cm⁻¹ raised to that, which understates the entropy of what is loosely bound.", "°C": [200, 300, 400], "forward": {"rev-vdW-DF2_zero_point_change_to_the_top_eV": -0.05, "rev-vdW-DF2_prefactor_over_the_top_at_300_°C_per_s": "2.6e+12", "log10_rate_constant_per_s": {"rev-vdW-DF2": [-2.5, 0.1, 2.0], "r²SCAN+rVV10": [-1.7, 0.8, 2.6], "optB88-vdW": [-2.9, -0.2, 1.7], "RPBE": [-6.1, -2.8, -0.5], "range": [4.4, 3.6, 3.1], "range_without_RPBE": [1.2, 1.0, 0.9]}}, "backward": {"rev-vdW-DF2_zero_point_change_to_the_top_eV": -0.01, "rev-vdW-DF2_prefactor_over_the_top_at_300_°C_per_s": "3.7e+12", "log10_rate_constant_per_s": {"rev-vdW-DF2": [6.3, 7.4, 8.2], "r²SCAN+rVV10": [5.9, 7.0, 7.9], "optB88-vdW": [6.3, 7.4, 8.2], "RPBE": [5.5, 6.7, 7.6], "range": [0.8, 0.7, 0.6], "range_without_RPBE": [0.4, 0.4, 0.3]}}}, "in_rev-vdW-DF2": {"apart": {"BN(C(CH3)(NCH3))(CH3)*": "B to 3 Ir; N to 1 Ir", "B*": "B to 3 Ir", "Me-amd*": "N to 1 Ir (×2)"}, "along_the_path": {"before": {"eV_against_the_top_on_the_structures_mesh": -1.3, "parting_B1–N2_Å": 1.47, "bonded": "B to 3 Ir; N to 1 Ir"}, "top": {"eV_against_the_top_on_the_structures_mesh": 0.0, "parting_B1–N2_Å": 2.7, "bonded": "B to 3 Ir; N to 1 Ir (×2)"}, "after": {"eV_against_the_top_on_the_structures_mesh": -0.57, "parting_B1–N2_Å": 4.22, "bonded": "B to 3 Ir; N to 1 Ir (×2)"}}, "at_the_top": {"bonds_to_the_slab_Å": {"B1–Ir(s)": [1.97, 1.98, 2.09], "N2–Ir(s)": [2.11], "N12–Ir(s)": [2.04]}, "own_bonds_Å": {"N2–C3": 1.47, "N2–C7": 1.34, "C7–C8": 1.51, "C7–N12": 1.33, "N12–C13": 1.46}, "bader_charge_e": 0.25, "bader_charges_e": {"B1": 0.42, "N2": -1.04, "C3": 0.31, "C7": 1.03, "C8": 0.02, "N12": -1.06, "C13": 0.33}, "work_function_eV": {"clean": 5.75, "with_it": 4.16}, "d_band_centre_of_the_bonded_atoms_when_clean_eV": -2.13, "largest_move_of_a_slab_atom_Å": 0.22, "wavenumbers_cm-1": "58i 55 89 111 127 161 165 217 253 275 306 390 426 458 528 538 553 626 635 819 965 1004 1022 1069 1077 1097 1124 1140 1349 1364 1366 1397 1406 1414 1420 1436 1439 1464 1491 2880 2909 2920 2953 2973 3005 3014 3034 3066", "structure_Å": "B1 0.00 0.00 1.19; N2 1.93 -1.62 2.17; C3 2.92 -0.89 2.97; H4 3.27 -0.02 2.40; H5 3.79 -1.51 3.20; H6 2.47 -0.51 3.91; C7 1.17 -2.53 2.79; C8 1.45 -2.86 4.24; H9 2.53 -2.79 4.43; H10 0.94 -2.16 4.92; H11 1.14 -3.88 4.48; N12 0.20 -3.18 2.14; C13 -0.82 -3.91 2.90; H14 -1.80 -3.67 2.46; H15 -0.68 -5.00 2.80; H16 -0.84 -3.62 3.95; Ir(s) -1.34 -0.91 0.05; Ir(s) 1.58 -0.95 0.20; Ir(s) 0.14 1.60 0.05; Ir(s) 0.12 -3.28 0.10"}}, "run_times": ["a search for a fragment's poses with the learned potential PET-MAD (112 atoms): 775 s on 16 vCPUs (AMD EPYC).", "a search for a step's saddles with the learned potential PET-MAD (112 atoms): 1,926 s on 16 vCPUs (AMD EPYC).", "rev-vdW-DF2 search for a saddle and its ends in our DFT code, with the learned potential PET-MAD choosing the steps (112 atoms): 2,016 s on 16 vCPUs (Intel Xeon).", "rev-vdW-DF2 relaxation of a slab in our DFT code (96 atoms): 58 s on 16 vCPUs (AMD EPYC).", "rev-vdW-DF2 single point on a slab in our DFT code, with a search for lower electronic states, 3 runs (96 to 112 atoms): 37 to 645 s each on 16 vCPUs (AMD EPYC).", "r²SCAN+rVV10 single point on a slab in our DFT code, with a search for lower electronic states, 2 runs (96 to 112 atoms): 276 to 392 s each on 16 vCPUs (AMD EPYC, Intel Xeon).", "optB88-vdW single point on a slab in our DFT code, with a search for lower electronic states, 2 runs (96 to 112 atoms): 70 to 259 s each on 16 vCPUs (AMD EPYC, Intel Xeon).", "RPBE single point on a slab in our DFT code, with a search for lower electronic states, 2 runs (96 to 112 atoms): 52 to 135 s each on 16 vCPUs (AMD EPYC, Intel Xeon).", "searches for saddles and their ends with a learned potential, and not DFT (112 atoms): 26 s on one shared H100.", "rev-vdW-DF2 force constants of an adsorbate by finite differences in our DFT code, 3 runs (112 atoms): 1,436 to 3,097 s each on 16 vCPUs (Intel Xeon)."]}